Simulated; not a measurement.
{"formula": "MgZnAl4", "space_group": "Pmmm", "property": "plasma frequency and Fermi velocity", "method": {"name": "r²SCAN", "program": "The DFT code and BoltzTraP2 26.3.1", "known_error": "In our tests on 28 metals, its plasma frequencies missed the measured ones by 13% in the median and were mostly too high, most of all in the magnets Fe and FeSn, at 1.7 and 2.6 times the measured."}, "notes": ["BoltzTraP2 interpolated the bands from 6072 irreducible k-points. The sums over the Fermi surface are at 300 K, without spin–orbit coupling. The plasma frequency is Drude's, unscreened. All electrons are taken to have one mean free path λ, which isn't calculated. Correlations that make electrons heavier are left out."], "structure": {"cell": {"a": 2.913, "b": 3.987, "c": 8.655}, "sites": [["Mg", "1a", 0, 0, 0], ["Zn", "1h", 0.5, 0.5, 0.5], ["Al", "2q", 0, 0, 0.341], ["Al", "2t", 0.5, 0.5, 0.1837]], "relaxed_in": "r²SCAN", "starting_structure": "a calculated one from the Alexandria database"}, "values": {"plasma_frequency_eV": 9.69, "rms_fermi_velocity_1e5_m_per_s": 12.8, "resistivity_times_mean_free_path_1e-16_ohm_m2": 7.04, "lowest_plasma_frequency_eV": 8.96, "highest_plasma_frequency_eV": 10.27, "resistivity_times_mean_free_path_along_best_axis_1e-16_ohm_m2": 6.39, "resistivity_times_mean_free_path_along_worst_axis_1e-16_ohm_m2": 8.14}, "ground_state": {"method": "r²SCAN", "program": "dft", "energy_above_hull_meV_per_atom": 83, "magnetic_order": "none"}, "notes_on_the_results": {"notes": ["The plasma frequency is 10.27 eV along a, 9.80 along b and 8.96 along c, with a root mean square of 9.69. On their own k-mesh, these sums have 0.37 states per eV and atom at the Fermi level.", "The resistivity times λ is 6.39 × 10⁻¹⁶ Ω m² along a, 6.81 along b and 8.14 along c, with a harmonic mean of 7.04."]}, "run_times": {"this_property": ["r²SCAN single point with band energies (6 atoms, 420 k-points, bands at 138 k-points): 8 s on 4 vCPUs (Intel Xeon).", "r²SCAN single point with band energies, 11 runs (6 atoms, 420 k-points): from 4 s (bands at 343 k-points) to 25 s (bands at 2,024 k-points) on 16 vCPUs (Intel Xeon), summing to 1.9 min.", "BoltzTraP2, band interpolation and Boltzmann transport, 4 runs (6 atoms, 7 bands): from 11 s (138 irreducible k-points) to 34 s (2,304 irreducible k-points) on 4 vCPUs (AMD EPYC), summing to 72 s.", "BoltzTraP2, band interpolation and Boltzmann transport (6 atoms, 7 bands, 6,072 irreducible k-points): 1.9 min on 32 vCPUs (AMD EPYC).", "Together these used 97 vCPU-minutes."]}}